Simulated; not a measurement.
{"formula": "RhAl2", "space_group": "Fd-3m", "property": "orbital make-up of the electronic states", "method": {"name": "r²SCAN, with Löwdin's projections of the states", "program": "our DFT code", "known_error": "In our tests on 61 crystals, our DFT code and VASP agreed within 0.05 eV on a centre and 1 point on a share nine times in ten, but another choice of orbitals often changes a share by 10 to 60% of itself, and typically moves a centre by 0.1 eV, or by 0.3 for an early metal's d and 0.7 for a metal's p."}, "notes": ["Our DFT code projects the states on free atoms' orbitals, made orthogonal by Löwdin's method, and our own script averages over energy, so counts and shares are approximate.", "A shell's centre is the mean energy of the middle 80% of its filled states, over all its element's atoms, and its marks are the means around their 10% and 90% points. Its count includes its share of the bonds, so a formally empty shell has one too.", "Energies are from the Fermi level, and states are counted down to −12 eV, or −17 for Al 3p. A shell may have gaps between its marks, so its centre is a mean and needn't be a level. Weight in a distant band can pull a mark far out, and the centre too.", "Densities of states are of both spins, and are converged to about 5%, except beside narrow peaks and in dips. Those at the Fermi level are averaged over about 0.1 eV, so beside a steep edge they take in its tail.", "The rest of the states lies in shells that aren't named, such as most elements' outer s, or in no orbital, as between the atoms. Most metals' empty p shells aren't projected on, so their neighbours' counts and shares take in part of that weight."], "values": {"filled_shells": {"Rh 4d": {"electrons_per_atom": 8.5, "centre_eV": -3.25, "lower_mark_eV": -5.3, "upper_mark_eV": -1.5}, "Al 3p": {"electrons_per_atom": 2.1, "centre_eV": -4.17, "lower_mark_eV": -8.1, "upper_mark_eV": -0.7}}, "states_at_the_fermi_level_per_eV_per_atom": 0.37, "mean_states_per_eV_per_atom_in_ranges_from_the_fermi_level": {"−1.5 to 0 eV": 0.35, "−0.3 to 0 eV": 0.42, "0 to 0.3 eV": 0.31, "0 to 1.5 eV": 0.22}, "shares_at_the_fermi_level_percent": {"Al 3p": 52, "Rh 4d": 38, "the rest": 10}, "states_at_the_fermi_level_per_eV_per_atom_of_its_element": {"Rh 4d": 0.43, "Al 3p": 0.29}}, "structure": {"origin_choice": 2, "cell": {"a": 11.261}, "sites": [["Rh", "32e", 0.2229, 0.2229, 0.2229], ["Al", "16c", 0, 0, 0], ["Al", "48f", 0.4232, 0.125, 0.125]], "relaxed_in": "r²SCAN", "starting_structure": "a calculated one from the Alexandria database"}, "ground_state": {"method": "r²SCAN", "program": "our DFT code", "energy_above_hull_meV_per_atom": 33, "magnetic_order": "none"}, "notes_on_the_results": {"notes": ["Within 1.5 eV of the Fermi level the density of states, per eV and atom and averaged over about 0.1 eV, is highest (0.52) at +1.35 eV. Within 1.5 eV of the Fermi level it is lowest (0.050) at +0.80 eV."]}, "run_times": {"this_property": ["Our DFT code, r²SCAN single point with density of states (24 atoms, 6×6×6 k-mesh, 10×10×10 k-mesh for the density of states): 18 s on 16 vCPUs (AMD EPYC)."]}}